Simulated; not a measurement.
{"formula": "Sr2Pt3ZnAl4", "space_group": "P-4m2", "property": "electric field gradients and quadrupole couplings", "method": {"name": "r²SCAN", "program": "dft", "known_error": "These runs use's own PAW data, which differ from the ground state's."}, "notes": ["The gradients are for atoms at rest. Vzz is the tensor's principal value of largest size. A coupling is the size of eQVzz/h, for the isotope's tabulated quadrupole moment Q (Stone, IAEA, INDC(NDS)-0833, 2021). A site's number counts its element's sites in the structure's order.", "Spin–orbit coupling is left out, which can move the gradients at and beside Pt. In our tests it moved some heavy elements' by next to nothing, and Bi's in Bi₂Se₃ by over half.", "At Sr, Zn, Al1, Al2 and Al3, a coarser mesh of k-points may change the gradient by up to a quarter, or by 0.04 × 10²¹ V/m² where it is small."], "caution": "Some of these results are doubtful; see the notes after them.", "structure": {"cell": {"a": 4.374, "c": 10.4}, "sites": [["Sr", "2g", 0, 0.5, 0.2465], ["Pt", "1a", 0, 0, 0], ["Pt", "2g", 0, 0.5, 0.6272], ["Zn", "1b", 0.5, 0.5, 0], ["Al", "1c", 0.5, 0.5, 0.5], ["Al", "1d", 0, 0, 0.5], ["Al", "2g", 0, 0.5, 0.8732]], "relaxed_in": "r²SCAN", "starting_structure": "a calculated one from the Alexandria database"}, "values": {"sites": {"Sr": {"Vzz_1e21_V_per_m2": 2.98, "asymmetry": 0.29, "isotope": "87Sr", "quadrupole_coupling_size_MHz": 22.0, "highest_NQR_line_MHz": 3.64}, "Pt1": {"Vzz_1e21_V_per_m2": 12.3, "asymmetry": 0.0, "Vzz_axis": "along c"}, "Pt2": {"Vzz_1e21_V_per_m2": -6.63, "asymmetry": 0.01, "Vzz_axis": "along c (towards a neighbouring Al)"}, "Zn": {"Vzz_1e21_V_per_m2": -0.08, "asymmetry": 0.0, "isotope": "67Zn", "quadrupole_coupling_size_MHz": 0.247, "highest_NQR_line_MHz": 0.074}, "Al1": {"Vzz_1e21_V_per_m2": 0.03}, "Al2": {"Vzz_1e21_V_per_m2": -0.15, "asymmetry": 0.0, "isotope": "27Al", "quadrupole_coupling_size_MHz": 0.538, "highest_NQR_line_MHz": 0.161}, "Al3": {"Vzz_1e21_V_per_m2": 0.83, "asymmetry": 0.58, "isotope": "27Al", "quadrupole_coupling_size_MHz": 2.96, "highest_NQR_line_MHz": 0.838}}}, "ground_state": {"method": "r²SCAN", "program": "dft", "energy_above_hull_meV_per_atom": 37, "magnetic_order": "none"}, "notes_on_the_results": {"notes": ["By Löwdin's projections in the DFT code, Pt1's d orbitals hold 9.13 electrons, and dxy + dx²−y² − (dxz + dyz)/2 − dz² is −0.02, with z along the axis of Vzz; Pt2's d orbitals hold 9.08 electrons, and dxy + dx²−y² − (dxz + dyz)/2 − dz² is +0.02, with z along the axis of Vzz. These counts move charge from anions to cations, so they compare only between sites with like neighbours, and to about 0.03 electron. A positive imbalance makes Vzz more positive, but uneven p orbitals, which aren't counted, often outweigh it.", "The gradient at Pt1 and Pt2 is what is left of large parts that cancel.", "We haven't compared a gradient at Pt1 and Pt2 with measurement, so the known error doesn't cover it.", "At Al1 the asymmetry comes out as 0.00, and 27Al's coupling and highest NQR line as 0.111 and 0.033 MHz. Only Vzz is given as a value, and it shows only that the gradient is near zero, since in a metal so small a one may be mostly the k-mesh's noise."]}, "run_times": {"this_property": ["r²SCAN single point with electric field gradients (10 atoms, 1,960 k-points): 3.2 min on 4 vCPUs (Intel Xeon).", "r²SCAN single point with electric field gradients on a coarser k-mesh as a check (10 atoms, 968 k-points): 93 s on 4 vCPUs (Intel Xeon).", "r²SCAN single point (10 atoms, 432 k-points): 30 s on 4 vCPUs (AMD EPYC).", "Together these used 21 vCPU-minutes."]}}